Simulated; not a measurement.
{"formula": "CaAl2P2", "space_group": "P6_3/mmc", "property": "infrared spectrum", "method": {"name": "r²SCAN, from the harmonic vibrations at Γ and the Born charges", "program": "dft", "known_error": "In our tests of r²SCAN on 200 measured infrared and Raman lines of 41 crystals, half of the frequencies were within 1.6% and nine in ten within 7%, soft ones worst, but no intensity was compared with a measurement."}, "notes": ["By symmetry, the optical modes are 2A1g + 2E1g + 2E2g, seen in Raman spectra alone; 2A2u + 2E1u, seen in infrared spectra alone; and 2B1g + 3B2u + 3E2u, seen in neither.", "Only a few kinds of bond are examined in naming a mode's motion, so it may also stretch others.", "The lines are at their harmonic, transverse frequencies. Stability away from Γ wasn't calculated. Intensities are areas, averaged over directions and for a mole of the formula as it's written. A relative one has the largest as 100, and is null where symmetry forbids the line. Brackets give the direction of the field that is absorbed. Only the main shares of the kinetic energy are given."], "values": {"infrared_active_lines": 4, "strongest_line_cm-1": 361, "its_intensity_km_per_mol": 1821, "total_intensity_km_per_mol": 2805, "highest_polar_longitudinal_frequency_cm-1": 424, "lines": [{"frequency_cm-1": 69, "symmetry": "E2u", "relative_intensity": null, "raman_active": false, "kinetic_energy": "Ca 36%, P 36%, Al 28%"}, {"frequency_cm-1": 97, "symmetry": "E2g", "relative_intensity": null, "raman_active": true, "kinetic_energy": "Al 54%, P 46%"}, {"frequency_cm-1": 125, "symmetry": "E1g", "relative_intensity": null, "raman_active": true, "kinetic_energy": "Al 53%, P 47%"}, {"frequency_cm-1": 144, "symmetry": "B1g", "relative_intensity": null, "raman_active": false, "kinetic_energy": "Al 52%, P 48%"}, {"frequency_cm-1": 148, "symmetry": "B2u", "relative_intensity": null, "raman_active": false, "kinetic_energy": "Ca 48%, P 43%"}, {"frequency_cm-1": 170, "symmetry": "E1u (⊥ c)", "relative_intensity": 7, "raman_active": false, "kinetic_energy": "Ca 73%, Al 19%"}, {"frequency_cm-1": 176, "symmetry": "E2u", "relative_intensity": null, "raman_active": false, "kinetic_energy": "Ca 63%, Al 25%"}, {"frequency_cm-1": 242, "symmetry": "A1g", "relative_intensity": null, "raman_active": true, "kinetic_energy": "P 86%"}, {"frequency_cm-1": 249, "symmetry": "A2u (∥ c)", "relative_intensity": 30, "raman_active": false, "kinetic_energy": "Ca 70%, P 27%"}, {"frequency_cm-1": 310, "symmetry": "B2u", "relative_intensity": null, "raman_active": false, "kinetic_energy": "Ca 51%, P 44%"}, {"frequency_cm-1": 328, "symmetry": "A2u (∥ c)", "relative_intensity": 17, "raman_active": false, "kinetic_energy": "Al 63%, P 34%"}, {"frequency_cm-1": 357, "symmetry": "E2u", "relative_intensity": null, "raman_active": false, "kinetic_energy": "P 52%, Al 46%", "motion": "stretches Al–P"}, {"frequency_cm-1": 359, "symmetry": "E1g", "relative_intensity": null, "raman_active": true, "kinetic_energy": "P 53%, Al 47%", "motion": "stretches Al–P"}, {"frequency_cm-1": 361, "symmetry": "E1u (⊥ c)", "relative_intensity": 100, "raman_active": false, "kinetic_energy": "P 53%, Al 46%", "motion": "stretches Al–P"}, {"frequency_cm-1": 363, "symmetry": "E2g", "relative_intensity": null, "raman_active": true, "kinetic_energy": "P 54%, Al 46%", "motion": "stretches Al–P"}, {"frequency_cm-1": 363, "symmetry": "B1g", "relative_intensity": null, "raman_active": false, "kinetic_energy": "P 52%, Al 48%"}, {"frequency_cm-1": 449, "symmetry": "A1g", "relative_intensity": null, "raman_active": true, "kinetic_energy": "Al 86%"}, {"frequency_cm-1": 450, "symmetry": "B2u", "relative_intensity": null, "raman_active": false, "kinetic_energy": "Al 87%"}]}, "structure": {"cell": {"a": 3.833, "c": 16.77}, "sites": [["Ca", "2a", 0, 0, 0], ["Al", "4f", "1/3", "2/3", 0.1729], ["P", "4f", "1/3", "2/3", 0.6132]], "relaxed_in": "r²SCAN", "starting_structure": "a calculated one, made by putting other elements into a structure from the Materials Project or the Crystallography Open Database and relaxing it with the learned potential PET-OMat"}, "ground_state": {"method": "r²SCAN", "program": "dft", "energy_above_hull_meV_per_atom": 25, "magnetic_order": "none"}, "notes_on_the_results": {"notes": ["The Born charges, as means over directions and each element's atoms, are 2.48 for Ca, 1.72 for Al and −2.96 for P. A line's dipole needn't follow from the mean Born charges, since their principal values run from 2.10 to 3.25 for Ca and from 1.18 to 1.99 for Al.", "The remaining notes are on the crystal's structure and ground state.", "At its size, the gap in r²SCAN is typically 20 to 40% too narrow, by our tests, and can be under half the real one."]}, "run_times": {"this_property": ["r²SCAN DFPT Γ-point phonons, permittivity and Born charges with their ground state (10 atoms, 98 k-points, 300-point k-mesh for the density and further k-points of its own for the field's response): 26 s on 16 vCPUs (Intel Xeon)."]}}